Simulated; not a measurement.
{"formula": "BaGdF5", "space_group": "C2/c", "property": "lattice thermal conductivity", "of": {"temperature_K": 600}, "method": {"name": "the phonons' Boltzmann equation with three-phonon, four-phonon and isotope scattering but none by spins, and wave-like tunnelling between branches, on forces from r²SCAN", "program": "The DFT code, phono3py 4.13 and FourPhonon 1.3, with our own scripts for the force constants", "known_error": "In our tests near 300 K, some in PBEsol, crystals that were too anharmonic for this method or had imaginary modes came out at 0.3 to 4 times the measured value."}, "notes": ["The crystal is taken as perfectly ordered, and any mixing of its elements on one kind of site, as in a solid solution, would usually lower the conductivity, and greatly if their masses differ widely.", "The forces are those of the ferromagnetic state that was calculated, at 0 K. Heat that the spins carry is left out, and so is their scattering of phonons. That scattering would lower the lattice's part, above all where the spins are disordered. In our test at 300 K, MnF₂, MnO and MnTe, and NiO and Fe₂O₃ with a U, came out at 0.7 to 1.4 times their measured conductivities, but Cr₂O₃ at 3.4 times.", "An element's sites are numbered in the order in which the structure lists them.", "Wavevectors q are in the reciprocal axes of the conventional cell. After ≡ comes the shortest equivalent one.", "The remaining notes are on the crystal's structure and ground state.", "The gap of a halide in r²SCAN is typically 25 to 35% too narrow, by our tests.", "r²SCAN can choose the wrong magnetic order, or give one to a crystal that really has none."], "caution": "Some of these results are doubtful; see the notes after them.", "structure": {"cell": {"a": 4.453, "b": 16.323, "c": 5.929, "beta": 92.72}, "sites": [["Ba", "4e", 0, 0.1738, 0.25], ["Gd", "4e", 0, 0.4255, 0.25], ["F", "4e", 0, 0.8798, 0.25], ["F", "8f", 0.0107, 0.3145, 0.008], ["F", "8f", 0.2291, 0.4642, 0.5956]], "relaxed_in": "r²SCAN", "starting_structure": "a guess, made by putting other elements into another crystal's structure, and relaxing or resizing it with learned potentials"}, "values": {"conductivity_W_per_m_K": null}, "ground_state": {"method": "r²SCAN", "program": "dft", "energy_above_hull_meV_per_atom": 0, "magnetic_order": "ferromagnetic", "kind_of_order_is_decided_in_this_method": false}, "notes_on_the_results": {"notes": ["The conductivity isn't settled, since at 600 K the calculated widths of its phonons are on average 9.3% of their frequencies, and we trust this perturbation theory only up to 8%. The fitted force constants give no imaginary phonon.", "The solution itself came to 1.12 W/(m K), as a mean over directions. That and the figures below may be far off, and count as no values. In our tests, crystals that were too anharmonic mostly came out at 0.4 to 0.9 times their measured conductivities, but CuI at 4 times. The force constants were fitted to the forces in 100 randomly displaced supercells, with Born charges found by perturbation theory with PBEsol, on the crystal as relaxed in that.", "By direction, the solution came to 1.27 W/(m K) along a, 0.88 along b and 1.20 along c, and its principal values are 0.88, 1.06 and 1.42. The lowest lies along b.", "The heat capacity is 2.62 MJ/(m³ K). In displacements as large as classical thermal motion's, the cubic forces are 27% of the harmonic ones. The strongest bonds set that figure, which says little of a loosely held atom. Over all the modes, most of which carry little heat, the phonons' widths are on average 9.3% of their frequencies. Four-phonon collisions make 29% of the scattering of those that carry the heat.", "Half of the heat is carried by phonons below 54 cm⁻¹, and nine tenths below 215, in a spectrum that reaches 473. Half is carried by free paths of over 2.9 nm, in modes that hold 1.6% of the heat capacity. Half is carried by phonons that are faster than 2.1 km/s, and half by those that live longer than 1.4 ps. These medians follow whichever modes still carry the heat, so more scattering can raise them.", "By frequency, in steps of 50 cm⁻¹ from zero, the shares of the heat are 46, 29, 10, 4, 4 and 3%, with 4% above 300. By branch, counted from the lowest at each wavevector, the first 6 carry 16, 27, 16, 7, 4 and 3%, and the other 36 together 28%.", "These are the 8 modes with the largest shares of the heat on this mesh of 594 wavevectors, each with its number of equivalent wavevectors, its frequency, speed and lifetime, and their joint share: branch 3 at q = (0, 0, 1/9), ×2, 25 cm⁻¹, 4.1 km/s, 9.9 ps, 2.8%; branch 3 at q = (0, 1/3, 0), ×2, 31 cm⁻¹, 4.5 km/s, 7.2 ps, 2.7%; branch 2 at q = (1/11, 0, 0), ×2, 19 cm⁻¹, 2.8 km/s, 14 ps, 2.2%; branch 2 at q = (0, 0, 1/9), ×2, 18 cm⁻¹, 2.9 km/s, 15 ps, 2.1%; branch 2 at q = (0, 1/3, 1/9), ×4, 21 cm⁻¹, 2.3 km/s, 10 ps, 1.6%; branch 2 at q = (0, 1/3, 0), ×2, 16 cm⁻¹, 2.4 km/s, 15 ps, 1.5%; branch 3 at q = (1/11, 0, 0), ×2, 32 cm⁻¹, 4.5 km/s, 3.9 ps, 1.5%; branch 2 at q = (1/11, 1/3, 0), ×4, 25 cm⁻¹, 2.6 km/s, 6.8 ps, 1.5%. The modes nearest Γ also stand for the longer waves that the mesh misses, so their shares, and those of the lowest frequencies, depend on the mesh. The four-phonon rates are sampled at random, so the lifetime and share of a mode that is scattered mostly that way can be far off.", "It would be 31% higher without four-phonon scattering, the same with one isotope of each element, and the same by relaxation times, which treat every collision as resisting the flow. Tunnelling between modes gives 41% of it, or 0.46 W/(m K), which is left out of the shares of the heat above. Our own correction for the longest sound waves, which phono3py's mesh samples poorly, gives 7% of the conductivity. In grains of 100 nm, whose walls scatter every phonon, it is 1.06 W/(m K), or 95% as much. That includes 0.46 W/(m K) of tunnelling, which was calculated again with the walls' scattering added to the modes' widths. Of the heat in those grains, tunnelling aside, half is carried below 59 cm⁻¹ and nine tenths below 224, and the lowest three branches carry 55%. With tunnelling, the conductivity within such a grain is 1.21 W/(m K) along a, 0.83 along b and 1.13 along c. Tunnelling isn't calculated again for the mean values without four-phonon scattering and with one isotope of each element, but is held at 0.46 W/(m K).", "By the fitted force constants, the lowest optical mode at Γ is 49 cm⁻¹, with 44% of its kinetic energy on Ba, 42% on F (22% on F3 and 12% on F1) and 14% on Gd; and the lowest mode of the waves that double the cell, at the zone-boundary point q = (1, 0, 0) ≡ (0, 1, 0), is 21 cm⁻¹, with 61% of its kinetic energy on Ba, 23% on F (14% on F2) and 16% on Gd. Under 40 cm⁻¹ the fit can be off by tens of cm⁻¹, and can hide a weak instability. A mode can be low because its atoms are heavy, so these shares needn't show which atom is held most loosely.", "At 600 K its phonons are strongly damped. Heat then also shifts their frequencies, which is left out, and can change the value by a third or more.", "A separate calculation of its harmonic spectrum, by frozen waves, found no imaginary mode at its own wavevectors.", "The remaining notes are on the crystal's structure and ground state.", "The magnetic order is undecided, since the lowest states are too close to rank with confidence.", "The gap depends on the order: in r²SCAN and on the same k-points, another state, with opposed spins and no net moment, has a gap that is 0.09 eV wider."]}, "run_times": {"this_property": ["Drawing of randomly displaced supercells: 1 s on 4 vCPUs (AMD EPYC).", "r²SCAN single point, 104 runs (spin-polarised): from 9 s (42 atoms, 2×2×2 k-mesh) to 57 s (70 atoms, 4 k-points) on 16 vCPUs, summing to 43 min.", "PBEsol single point (14 atoms, 40 k-points, spin-polarised): 11 s on 4 vCPUs (Intel Xeon).", "PBEsol single point (14 atoms, 216 k-points, spin-polarised): 18 s on 16 vCPUs (Intel Xeon).", "PBEsol relaxation (14 atoms, 40 k-points, spin-polarised, 6 steps): 10 s on 16 vCPUs (Intel Xeon).", "PBEsol single point with band energies, 2 runs (14 atoms, 216 k-points, spin-polarised): 31 s (bands at 44 k-points) and 57 s (bands at 122 k-points) on 16 vCPUs (Intel Xeon).", "PBEsol DFPT permittivity and Born charges with their ground state (14 atoms, 40 k-points, further k-points of its own for the field's response, spin-polarised): 33 s on 16 vCPUs (Intel Xeon).", "phono3py and FourPhonon, phonon Boltzmann transport with three-phonon scattering and randomly sampled four-phonon processes, after a fit of force constants to given forces (14 atoms, 594 three-phonon q-points): 5.8 min on 16 vCPUs (AMD EPYC).", "Together these used 14 vCPU-hours."]}}